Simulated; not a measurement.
{"formula": "Bi4(P2Se6)3", "space_group": "P-1", "property": "point defect", "of": {"defect": "I on Se's site", "site": ["Se", "2i", 0.3886, 0.8322, 0.9267]}, "method": {"name": "DD-RSH-CAM supercell at one k-point, with the atoms held where r²SCAN+rVV10 left them after a search in PBEsol, and corrected for its size", "program": "VASP 6.6.1, with our DFT code for the band gap and the permittivities, and pydefect 0.10.1 for the correction", "known_error": "Seventeen donors' levels were 0.19 eV from measured ones on average, but the six deeper than 0.1 eV were 0.4 off and the worst 1.7."}, "notes": ["VASP then ran DD-RSH-CAM on four of the defect's structures and on the perfect cell, with the atoms held. Those are the states that were stable in r²SCAN or might become so, and the hybrid hasn't tested any other charge. The valence-band top is the perfect cell's highest level, moved by r²SCAN's step from its k-point to the true top, and the gap of 2.2 eV is DD-RSH-CAM's by our DFT code. These values leave out spin–orbit coupling, which narrows the ground state's gap by 0.39 eV. DD-RSH-CAM's share of exact exchange falls from 100% at short range to 11% at long range, which is the inverse of the crystal's electronic permittivity, and is half way between at 0.4 Å.", "Only the nearest neighbours are listed, so longer bonds may be left out.", "The remaining notes are on the crystal's structure and ground state.", "Without spin–orbit coupling, the gap in r²SCAN+rVV10 of a compound of Pb, Bi or Po can be far wider than the real one, as it is in PbTe and Bi₂Te₃.", "With spin–orbit coupling a gap in r²SCAN+rVV10 is usually too narrow, so it needn't be nearer the real one than the gap without."], "caution": "Some of these results are doubtful; see the notes after them.", "values": {"host_band_gap_eV": 2.15, "stable_charges": [1, -1], "transition_levels": [{"charges": "+1/-1", "above_valence_band_eV": 1.54, "below_conduction_band_eV": 0.61}]}, "structure": {"cell": {"a": 6.796, "b": 12.261, "c": 17.899, "alpha": 93.81, "beta": 90.43, "gamma": 91.58}, "sites": [["Bi", "2i", 0.0211, 0.1001, 0.1128], ["Bi", "2i", 0.0664, 0.4673, 0.8108], ["Bi", "2i", 0.4317, 0.9721, 0.3103], ["Bi", "2i", 0.4704, 0.6053, 0.6158], ["P", "2i", 0.0525, 0.1647, 0.7716], ["P", "2i", 0.0611, 0.4894, 0.4423], ["P", "2i", 0.0732, 0.8248, 0.113], ["P", "2i", 0.4278, 0.4131, 0.1512], ["P", "2i", 0.4308, 0.0792, 0.4872], ["P", "2i", 0.4523, 0.7468, 0.8197], ["Se", "2i", 0.1168, 0.9888, 0.7494], ["Se", "2i", 0.1203, 0.3179, 0.4193], ["Se", "2i", 0.1432, 0.6553, 0.0835], ["Se", "2i", 0.155, 0.3782, 0.0861], ["Se", "2i", 0.1593, 0.4362, 0.6271], ["Se", "2i", 0.1725, 0.7771, 0.3009], ["Se", "2i", 0.1651, 0.0294, 0.4216], ["Se", "2i", 0.1677, 0.1043, 0.9519], ["Se", "2i", 0.1986, 0.7008, 0.7463], ["Se", "2i", 0.3009, 0.1887, 0.244], ["Se", "2i", 0.3144, 0.2706, 0.779], ["Se", "2i", 0.3273, 0.9396, 0.114], ["Se", "2i", 0.3344, 0.5949, 0.446], ["Se", "2i", 0.3514, 0.8501, 0.5869], ["Se", "2i", 0.3552, 0.5102, 0.9203], ["Se", "2i", 0.3643, 0.1668, 0.5938], ["Se", "2i", 0.3753, 0.5095, 0.258], ["Se", "2i", 0.3886, 0.8322, 0.9267]], "relaxed_in": "r²SCAN+rVV10", "starting_structure": "a measured one from the Crystallography Open Database"}, "ground_state": {"method": "r²SCAN+rVV10", "program": "our DFT code", "energy_above_hull_meV_per_atom": 0, "magnetic_order": "none"}, "notes_on_the_results": {"notes": ["Charges from +1 to −1 were calculated, in a supercell of 112 atoms whose images lie 13.6 Å apart. There, at one mean-value k-point, away from Γ, VASP relaxed twelve defect structures with PBEsol, and then, with r²SCAN+rVV10, the best at each charge that the defect held. A relaxation stops, often at its first step in the second functional, once it is predicted to gain under 4 meV more in the first or 8 meV in the second, and that gain is counted. One that runs out of steps may have up to 50 meV left. The size correction (after Kumagai and Oba) uses a static permittivity of 22 to 40 by axis. Of three sites it is on the one that is lowest at a charge of +1, by 0.01 and 0.21 eV in PBEsol. Its other charges were started only there, and on another site its levels may differ. Of the 18 sites that Se has, only three were calculated.", "As the Fermi level rises through the gap, the defect's charge goes from +1 to −1. (+1/−1) lies 1.54 eV above the valence-band top and 0.61 eV below the conduction-band bottom. It takes more than one electron at once (negative U), and there the charge 0 lies 0.17 eV higher.", "Counting from the valence-band top, the study from r²SCAN+rVV10's energies, in HSE06's gap of 2.0 eV, has (+1/−1) at 1.40 eV. That puts (+1/−1) 0.65 eV below HSE06's conduction-band bottom.", "At a charge of +1, it has 1 P at 2.51 Å, where Se had 1 P at 2.17 Å, and lies 0.3 Å off the site. At a charge of −1, it has 1 Bi at 3.09 Å, 2 P at 3.15 to 3.55 Å and 5 Se at 3.36 to 3.65 Å, where Se had 1 P at 2.17 Å, 1 Bi at 3.02 Å and 3 Se at 3.48 to 3.70 Å, and lies 0.8 Å off the site.", "Another form of this crystal is 1 meV per atom lower, so this one may be unstable to a distortion that this supercell can't hold.", "The remaining notes are on the crystal's structure and ground state.", "The ground state's band edges weren't searched for again with spin–orbit coupling, so its gap with that may be too wide."]}, "run_times": {"this_property": ["Our DFT code, r²SCAN DFPT permittivity and Born charges with their ground state (56 atoms, 12 k-points, further k-points of its own for the field's response): 14 s on one H100 GPU.", "Our DFT code, RPA@r²SCAN dielectric matrix at one q-point with its ground state (56 atoms, 2 k-points, 6,206 empty bands, 100 eV screening cutoff): 75 min on 16 vCPUs (AMD EPYC).", "Our DFT code, DD-RSH-CAM single point (56 atoms, 4 k-points): 9.8 min on 32 vCPUs (AMD EPYC).", "Our DFT code, DD-RSH-CAM's screened stand-in single point with band energies (56 atoms, 4 k-points, bands at 3 k-points): 1.8 h on 32 vCPUs (Intel Xeon).", "Our DFT code, r²SCAN single point, 2 runs (56 atoms): 22 s (6 k-points) and 65 s (30 k-points) on 16 vCPUs (AMD EPYC).", "Our DFT code, r²SCAN single point with band energies, 4 runs (56 atoms): from 45 s (18 k-points, bands at 4 k-points) to 2.5 min (6 k-points, bands at 70 k-points) on 16 vCPUs (AMD EPYC), summing to 6.3 min.", "Our DFT code, HSE06 single point with band energies (56 atoms, 4 k-points, bands at 3 k-points): 31 min on 32 vCPUs (AMD EPYC).", "Our DFT code, r²SCAN DFPT Γ-point phonons, permittivity and Born charges with their ground state (56 atoms, 12 k-points, further k-points of its own for the field's response): 33 min on 16 vCPUs (AMD EPYC).", "pydefect, finite-size charge corrections, 31 runs: 2 to 6 s each on 4 vCPUs, summing to 1.7 min.", "Its runs, timed or not, include those on the perfect crystal, and the semilocal search for the defect's structures."]}}